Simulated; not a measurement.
{"formula": "ZrSi2", "space_group": "Cmcm", "property": "relaxed structure and ground state", "method": {"name": "r²SCAN+D4", "program": "dft", "in_general": "The crystal is relaxed with density functional theory in a plane-wave PAW code, using r²SCAN+D4, with spin. That is r²SCAN, a meta-GGA functional, with the D4 correction for dispersion forces. DFT starts from a learned potential's guess (PET-MAD or PET-OMat) where that lies near the starting structure, and from the starting structure too where the guess goes far. A few collinear magnetic orders are tried wherever a moment survives, and the relaxation keeps the starting symmetry unless such an order lowers it. All this is at 0 K, for perfectly ordered crystals, without zero-point energy, spin–orbit coupling or a Hubbard U. D4 adds an attraction between pairs of atoms, whose strength goes by their elements, their numbers of neighbours and their estimated charges, and a term for triples. For many elements the pairs' strength can change abruptly with the number of neighbours, which put steps of up to 40 meV per atom in the energies of their measured crystals as we scaled the cells. Such steps turned up with Be, Na, Mg, K, Ca, Cr, Mn, Fe, Co, Ni, Rb, Sr, Tc, Ru, Pd, In, Sn, Cs, Ba, Eu, Re, Os, Tl and Pb, though seldom with some of them. Smaller ones, of up to about 7 meV per atom, also turned up with some of the other elements, most often Mo and W."}, "structure": {"cell": {"a": 3.678, "b": 14.806, "c": 3.659}, "sites": [["Zr", "4c", 0, 0.1058, 0.25], ["Si", "4c", 0, 0.4481, 0.25], ["Si", "4c", 0, 0.7498, 0.25]], "relaxed_in": "r²SCAN+D4", "starting_structure": "a measured one from the Crystallography Open Database", "before_relaxation": {"space_group": "Cmcm", "cell": {"a": 3.706, "b": 14.735, "c": 3.672}, "sites": [["Zr", "4c", 0, 0.1054, 0.25], ["Si", "4c", 0, 0.4478, 0.25], ["Si", "4c", 0, 0.7504, 0.25]]}}, "values": {"volume_Å3_per_atom": 16.6, "density_g_per_cm3": 4.91, "formation_energy_eV_per_atom": -0.681, "band_gap_eV": 0.0, "magnetic_order": "none"}, "measured": ["Measured at an unlisted temperature: a = 3.706 Å, b = 14.735 Å and c = 3.672 Å (Zatorska et al., Journal of Alloys and Compounds 346, 154, 2002; COD 1532424). The relaxed volume is 0.6% smaller. In the measured cell, the relaxed fractional coordinates put every atom within 0.01 Å of its measured place."], "notes_on_the_results": {"notes": ["Relaxed ZrSi₂: space group Cmcm, 6 atoms in the primitive cell, 16.60 Å³ per atom, 4.91 g/cm³", "Neighbours: Zr has 10 Si at 2.71 to 2.97 Å and 6 Zr (2 at 3.63, 2 at 3.66 and 2 at 3.68 Å). Si1 has 2 Si at 2.39 Å (100° apart) and 6 Zr (4 at 2.71 and 2 at 2.97 Å). Si2 has 4 Si at 2.59 Å and 4 Zr (2 at 2.81 and 2 at 2.82 Å).", "Formation energy: −0.681 eV per atom, from ω-Zr (space group P6/mmm; r²SCAN+D4 puts this form 13 meV per atom lower than hcp Zr) and Si (space group Fd-3m).", "Magnetism: no moments. No lower state came from starting with parallel spins.", "Band gap (r²SCAN+D4): none, so it is a metal. Its electrons could fill whole bands, but these overlap the next by at least 1.11 eV. The density of states at the Fermi level, averaged over about 0.1 eV, is 0.21 per eV per atom."]}, "run_times": {"this_calculation": ["r²SCAN+D4 single point, 5 runs (6 atoms): from 2 s (320 k-points, light settings) to 14 s (320 k-points, spin-polarised, light settings) on 4 vCPUs, summing to 47 s.", "r²SCAN+D4 relaxation (6 atoms, 384 k-points, 6 steps): 21 s on 4 vCPUs (AMD EPYC).", "r²SCAN+D4 relaxation (6 atoms, 896 k-points, 4 steps): 17 s on 16 vCPUs (Intel Xeon).", "r²SCAN+D4 single point with band energies (6 atoms, 448 k-points, bands at 351 k-points): 4 s on 16 vCPUs (AMD EPYC).", "Together these used 10 vCPU-minutes."]}}